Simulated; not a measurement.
{"formula": "La5Ag4In", "space_group": "P4/mmm", "property": "Bader charges", "method": {"name": "r²SCAN, with Bader's analysis of the density", "program": "our DFT code", "known_error": "In our tests on over 100 crystals, our DFT code's and VASP's mean charges of an element differed by 0.01 e in the median, and by about 0.3 e at most, in perchlorates, where our DFT code's match a calculation with all the electrons."}, "notes": ["Sites are numbered by element in the order of the structure's list, and are given only where an element's atoms differ by 0.05 e or more.", "A Bader charge is not an oxidation state: in a salt it's usually smaller, and in an alloy it also counts how the atoms share the space.", "Our own script averages the atoms' charges, and gives any maximum of the density on a bond between two like atoms of a non-metal or metalloid to those atoms.", "Electrons between the atoms, as in an electride, count as an atom's unless the density has a maximum there."], "values": {"mean_charges_e": {"La": 1.29, "Ag": -1.3, "In": -1.24}, "charges_of_unlike_sites_e": {"La1": 1.32, "La2": 1.33, "La3": 1.24}, "mean_basin_volumes_Å3": {"La": 25.3, "Ag": 30.6, "In": 35.2}}, "structure": {"cell": {"a": 3.823, "c": 19.446}, "sites": [["La", "1a", 0, 0, 0], ["La", "2g", 0, 0, 0.1961], ["La", "2g", 0, 0, 0.3928], ["Ag", "2h", 0.5, 0.5, 0.0978], ["Ag", "2h", 0.5, 0.5, 0.2921], ["In", "1d", 0.5, 0.5, 0.5]], "relaxed_in": "r²SCAN", "starting_structure": "a calculated one from the Alexandria database"}, "ground_state": {"method": "r²SCAN", "program": "our DFT code", "energy_above_hull_meV_per_atom": 14, "magnetic_order": "none"}, "run_times": {"this_property": ["Our DFT code, r²SCAN single point with Bader charges (10 atoms, 324 k-points): 32 s on 4 vCPUs (AMD EPYC)."]}}